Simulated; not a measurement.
{"formula": "Na2LiSnBr6", "space_group": "R3", "property": "effective masses", "method": {"name": "r²SCAN+rVV10 without spin–orbit coupling or phonons, as the bare bands' conductivity masses, averaged over each edge's carriers at 300 K", "program": "The DFT code and BoltzTraP2 26.3.1"}, "notes": ["A carrier's mass is the harmonic mean over directions.", "The distance to the next band is the least at one k-point, among the states within 0.1 eV of the edge.", "The moments are held in their order, which a real crystal may have lost at 300 K. Another order, even of nearly the same energy, can halve or double a heavy mass.", "Values are capped at 50 mₑ. A heavier mass is only rough, and the interpolation's noise can make it far too light.", "The remaining notes are on the crystal's structure and ground state.", "r²SCAN+rVV10 can choose the wrong magnetic order, or give one to a crystal that really has none."], "caution": "Some of these results are doubtful; see the notes after them.", "structure": {"cell": {"a": 6.988, "c": 20.647}, "sites": [["Na", "3a", 0, 0, 0], ["Na", "3a", 0, 0, 0.4972], ["Li", "3a", 0, 0, 0.6697], ["Sn", "3a", 0, 0, 0.3221], ["Br", "9b", 0.0042, 0.3574, 0.0716], ["Br", "9b", 0.0073, 0.6688, 0.2508]], "relaxed_in": "r²SCAN+rVV10", "starting_structure": "a calculated one from the Alexandria database"}, "values": {"electron_mass_mₑ": 5.9, "electron_masses_by_direction_mₑ": {"in the ab plane": 4.0, "along c": "over 50"}, "electron_density_of_states_mass_mₑ": 7.4, "effective_density_of_conduction_states_at_300_K_per_cm3": 5.1e+20, "distance_to_the_next_conduction_band_of_its_spin_eV": 3.25, "hole_mass_mₑ": 8.6, "hole_masses_by_direction_mₑ": {"in the ab plane": 6.0, "along c": "over 50"}, "hole_density_of_states_mass_mₑ": 13, "effective_density_of_valence_states_at_300_K_per_cm3": 1.2e+21, "distance_to_the_next_valence_band_of_its_spin_eV": 1.67}, "ground_state": {"method": "r²SCAN+rVV10", "program": "dft", "energy_above_hull_meV_per_atom": 63, "magnetic_order": "antiferromagnetic"}, "notes_on_the_results": {"notes": ["Electrons: 3.96 mₑ in the ab plane and 1700 along c, with a harmonic mean of 5.93. Their density-of-states mass, with all bands and valleys, is 7.41 mₑ. At the edge's own wavevector, the next band of its spin lies 3.49 eV higher. Among the states within 0.1 eV of the edge, that vertical distance falls to about 3.25 eV.", "Holes: 5.96 mₑ in the ab plane and 79 along c, with a harmonic mean of 8.62. Their density-of-states mass, with all bands and valleys, is 13.2 mₑ. At the edge's own wavevector, the next band of its spin lies 1.84 eV lower. Among the states within 0.1 eV of the edge, that vertical distance falls to about 1.67 eV.", "The gap of these bands, 0.33 eV, is well under HSE06's, 0.79, so their edges may be other states than the real ones, or have other shapes.", "The magnetic cell is twice as large as the crystal's primitive cell. That folds the bands, so the next band can be the same one, brought from another wavevector.", "The remaining notes are on the crystal's structure and ground state.", "In r²SCAN+rVV10, a gap as narrow as this crystal's is often half the real one, or less.", "By the formula's charges, its Sn has a partly filled s shell, so in the real crystal those ions may split into two valences, and have no moments. In our tests the lowest forms of BaBiO₃, SrBiO₃ and BiO₂ had two Bi sites and no moments."], "on_the_method": {"known_error": "We have no test on magnets or on bands as narrow as its electrons' and holes', whose masses depend strongly on the functional, and whose real carriers often hop as small polarons."}}, "run_times": {"this_property": ["r²SCAN+rVV10 single point with band energies, 6 runs (20 atoms, 81 k-points, spin-polarised): from 21 s (bands at 2 k-points) to 3.8 min (bands at 320 k-points) on 16 vCPUs, summing to 11 min.", "BoltzTraP2, band interpolation and Boltzmann transport (20 atoms, 4 bands, 292 irreducible k-points): 2 s on 4 vCPUs (AMD EPYC).", "Together these used 3.0 vCPU-hours."]}}